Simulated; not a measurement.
{"property": "binding of a point defect to a dislocation", "host": "SiC", "host_structure": "4H", "dislocation": "basal 90° Shockley partial", "burgers_vector": "1/3⟨1-100⟩, 1.78 Å long", "line": "⟨11-20⟩", "glide_plane": "(0001)", "core": "C core", "form": "glide set, with the single-period reconstruction, which in r²SCAN lies 0.08 eV/Å above the lowest form found", "defect": "interstitial N", "series": ["Interstitials at the basal 90° Shockley partial (C core; single period) in 4H-SiC, by defect", "Interstitial N at the dislocations of 4H-SiC, by dislocation"], "definition": "The defect's energy in the perfect crystal less that at its best place found at the core, each over the same cell without it, so that a positive value means attraction. The defect is defined by the atoms added and removed, and may take any shape. The main value has the Fermi level at the middle of each method's own gap, and on each side the charge that HSE06 makes stable there, among those found. The cores' own bands keep their filling.", "cell": "A periodic cell of 896 atoms, 12.3 Å long along the line, has two straight dislocations of opposite sign, joined by a ribbon of single Shockley stacking fault. Each lies 19 Å from the nearest other, and the cell was strained to cancel its mean stress, except along the line. The two cores are chemically unlike. One dislocation takes the defect.", "method": "Plane-wave PAW DFT in our DFT code, at 0 K, with no vibrations or spin–orbit coupling. Every run has a cutoff of 330 eV (the middle of its fade, and below the program's default for many elements) and Gaussian smearing of 0.01 eV. r²SCAN relaxed the structures, at its own lattice. The values in HSE06 and a dielectric-dependent r²SCAN hybrid (15.1% exact exchange, which is 1/ε∞ in r²SCAN) are single points on those. Each supercell's energy follows our DFT code's search for lower electronic states, magnetic ones included. The reference is a perfect supercell of 896 atoms with the same length along the line. Forces are under 0.02 eV/Å, at the k-point (¼, ¼, ¼). Charged cells have Kumagai and Oba's correction, with r²SCAN's static permittivity (a mean of 10.0), and the two cells are aligned by the potential at the atoms farthest from the cores. A charge counts only where our own test finds its carriers bound to the defect, and not spread through the cell or along a core. A carrier that only a hybrid's own relaxation would trap is missed.", "search": "At the core the learned potential PET-MAD made 96 relaxations, from unlike hollows and other places and from random leaps. At each charge of the main search another learned potential relaxed 76 starts. In 144 more in all, the interstitial had changed places with a near atom. DFT relaxed 13 structures: the lowest of those, and at other charges its own lowest and some with a bond opened. The perfect crystal was searched likewise, with 25 in DFT.", "known_errors": "This kind of calculation missed its small check against measurements. In Si, r²SCAN binds neutral O 44% and neutral B 90% more strongly than measured, and neutral Au 53% more weakly, though measurements average over sites. A weaker check of sites, mostly against images of nitride alloys, passed with 9 of 10: in eight cases in GaN, AlN and diamond (four from one experiment) r²SCAN puts the solute on the observed side of the core, as its size alone would, and in GaN it picks the dislocation that gathers more Al, but not the one that gathers more Mg. Binding energies in other hosts, and the charge levels, are unchecked. In 15 repeats, a cell with 1.8 times the atoms changed r²SCAN's binding by 0.025 eV (3%) on average, and by up to 0.08 eV (20%) for a charged dopant in GaAs. In 5, a longer line changed it by 0.016 eV (1%) on average. In 29 random cases, two searches from different seeds, one twice as wide and neither with exchanges of atoms, gave main values within 0.05 eV in 25. For a vacancy and an interstitial in SiC they differed by 0.6 and 0.7 eV (19 and 66%). In 6 cases the energy at some charge differed by over 0.1 eV, so the other charges and the levels are less sure. On 67 bindings in 14 semiconductors, r²SCAN in VASP differed by 0.024 eV (2%) on average, and at most by 0.18 eV (43%), for Cu in InP. That leaves out five in which VASP ended in another spin state, and those in which it gave no value. In 58 tests of r²SCAN, PBEsol and RPBE on small cells, these settings gave forces within 0.5% of those at 600 eV with the default cores.", "doubts": ["Some of these results are doubtful; see the notes after them."], "charge": {"at_the_core": 1, "in_the_perfect_crystal": 0}, "binding_energy_eV": {"r²SCAN": 5.99, "HSE06": 6.11, "dielectric-dependent r²SCAN hybrid": 6.13}, "agreement": "All find attraction. They span 0.14 eV, or 2% of their mean size.", "by_charge": {"+3": {"r²SCAN at the core": "leaves holes in a band", "r²SCAN in the perfect crystal": "4 Si at 1.86–1.91 Å, 0.0 μB"}, "+2": {"r²SCAN at the core": "not calculated", "r²SCAN in the perfect crystal": "4 Si at 1.87–1.91 Å, 1.0 μB"}, "+1": {"r²SCAN at the core": "3 Si at 1.71–1.76 Å, 0.0 μB", "r²SCAN in the perfect crystal": "1 C + 2 Si at 1.32–1.77 Å, 0.0 μB", "binding_eV": {"r²SCAN": 6.72, "HSE06": 6.73}}, "0": {"r²SCAN at the core": "3 Si at 1.70–1.76 Å, 1.0 μB", "r²SCAN in the perfect crystal": "1 C + 2 Si at 1.38–1.71 Å, 1.0 μB", "binding_eV": {"r²SCAN": 5.77, "HSE06": 5.72}}, "−1": {"r²SCAN at the core": "3 Si at 1.69–1.76 Å, 0.0 μB", "r²SCAN in the perfect crystal": "1 C + 1 Si at 1.43–1.63 Å, 0.0 μB", "binding_eV": {"r²SCAN": 5.26, "HSE06": 5.15}}, "−3": {"r²SCAN at the core": "changes the other dislocation's bonds, probably by passing carriers to it", "r²SCAN in the perfect crystal": "leaves electrons in a band"}}, "charge_levels": {"about": "Transitions between the charges that count, in eV above the perfect crystal's valence edge, so with no shallow, hydrogen-like ones. HSE06 has only the charges that r²SCAN makes stable in or near its gap, at the core or in the crystal. The core's are given only within the window in which the clean core stays neutral, as judged by the clean array's bands and by opening a bond to trap two carriers.", "r²SCAN": {"crystal's_gap": 2.61, "in_the_perfect_crystal": {"+3/+2": 0.31, "+2/+1": 0.4, "+1/0": 0.58, "0/−1": 1.67}, "window": [0.51, 2.07], "at_the_core": {"+1/0": 1.53}, "binding_eV_with_the_Fermi_level_at_the_window's_ends": [6.72, 5.36]}, "HSE06": {"crystal's_gap": 3.14, "in_the_perfect_crystal": {"+3/+2": 0.65, "+2/+1": 0.69, "+1/0": 0.96, "0/−1": 1.99}, "window": [0.51, 2.61], "at_the_core": {"+1/0": 1.96, "0/−1": 2.57}, "binding_eV_with_the_Fermi_level_at_the_window's_ends": [6.41, 5.15]}}, "by_place": {"about": "r²SCAN's binding at each unlike place that it relaxed, with the charge −1 there and in the perfect crystal. ", "columns": ["x from the core's middle (Å)", "y", "the clean site's volume (% over the crystal's)", "nearest atoms", "binding (eV)"], "rows": [[-1.4, -0.1, -1.8, "3 Si at 1.69–1.76 Å", 5.26], [-1.2, -0.3, -3.4, "1 C + 2 Si at 1.43–1.70 Å", 2.66]]}, "structures_in_r²SCAN": {"about": "Of the main states. Atoms are given in Å from the guest, with z along the line, and at the core y normal to (0001). The crystal's nearest neighbours are 1.89 Å apart. An interstitial's clean site is the six nearest atoms of the clean cell. A Löwdin charge depends on its basis, and suits only a comparison of the two places.", "clean_core": {"period_ang": 3.08, "in_6.16_ang_of_line": {"rings_of_3_4_5_or_7_atoms": {"5": 2, "7": 6}, "atoms_without_their_four_usual_neighbours": {"C bonded to 1 C and 3 Si": 4}}, "shortest_and_longest_bonds_ang": {"Si–C": [1.82, 1.99], "C–C": [1.72, 1.72]}, "least_and_greatest_bond_angle_deg": [96, 134]}, "at_the_core": {"ang_from_the_core's_middle": 1.4, "side": "level with its middle", "clean_site's_Voronoi_volume_percent_over_the_crystal's": -1.8, "electron's_potential_energy_at_the_clean_site_over_the_far_atoms'_eV": -0.25, "nearest_atoms": "3 Si at 1.71–1.76 Å", "host_atoms_that_moved_over_0.3_bonds": 2, "Lowdin_charge_e": -0.99, "moment_added_to_the_cell_muB": 0.0, "charge_correction_eV": 0.07, "atoms": ["N 0.00 0.00 0.00", "Si -0.53 0.78 1.42", "Si -0.47 0.79 -1.44", "Si 0.06 -1.76 0.01", "C 0.94 0.12 -2.42", "C 0.48 0.01 2.70", "C 2.24 0.01 -1.60", "C -2.32 0.22 1.48", "C 2.06 0.01 1.88", "C -2.25 0.22 -1.64", "Si 2.76 0.72 0.13", "C -0.76 -2.37 -1.56", "C -0.79 -2.41 1.51", "C 1.77 -2.42 0.06", "C -0.15 2.66 1.48", "C -0.12 2.65 -1.55", "Si -3.11 0.87 -0.08", "Si -2.49 -1.68 1.50", "Si -2.47 -1.68 -1.59"]}, "in_the_perfect_crystal": {"nearest_atoms": "1 C + 2 Si at 1.38–1.71 Å", "host_atoms_that_moved_over_0.3_bonds": 1, "Lowdin_charge_e": -0.73, "moment_added_to_the_cell_muB": 1.0, "guest's_Hirshfeld_moment_muB": 0.1, "relaxation_volume_from_the_cell's_pressure_ang3": 11.5, "atoms": ["N 0.00 0.00 0.00", "C 0.57 0.80 0.97", "Si 0.24 -1.62 0.40", "Si -0.69 1.01 -1.19", "C -0.64 -2.19 -1.12", "Si -0.59 1.22 2.27", "Si 2.27 1.21 0.63", "C 0.29 0.45 -2.65", "C -2.45 0.45 -1.09", "C -0.57 -2.06 2.04", "C 2.06 -2.06 0.52", "Si 0.29 -1.46 -2.59", "Si -2.39 -1.46 -1.06", "C -0.57 2.91 -0.98", "C -2.32 0.49 2.06", "C 2.96 0.49 -0.97"]}}, "notes_on_the_results": {"doubts": ["Atoms over two bonds from the defect moved by up to 0.6 Å, so the core has shifted or been rebuilt, and the value holds for one defect in each 12 Å of line."]}, "run_times": ["r²SCAN relaxation of the host alone in the dipole's cell, with a search for lower electronic states, in our DFT code (896 atoms): 529 s on 32 vCPUs (AMD EPYC).", "a search of a defect's sites and shapes, with the learned potential PET-MAD, 2 runs (896 atoms): 566 to 582 s each on 16 vCPUs (AMD EPYC, Intel Xeon).", "r²SCAN relaxation of the defect in the dipole's cell, with a search for lower electronic states, in our DFT code, 13 runs (897 atoms): 35 to 344 s each on one H100.", "relaxations with a learned potential, and not DFT, 19 runs (897 atoms): 16 to 39 s each on one shared H100.", "r²SCAN relaxation of the host after the guest has left, in the dipole's cell, with a search for lower electronic states, in our DFT code, 6 runs (896 atoms): 34 to 147 s each on one H100.", "HSE06 single point of the defect in the dipole's cell, with a search for lower electronic states, in our DFT code, 3 runs (897 atoms): 61 to 63 s each on one H100.", "HSE06 single point of the host alone in the dipole's cell, with a search for lower electronic states, in our DFT code (896 atoms): 61 s on one H200.", "r²SCAN relaxation of carriers that the clean core traps, in the dipole's cell, with a search for lower electronic states, in our DFT code, 2 runs (896 atoms): 3,020 to 3,118 s each on 32 vCPUs (AMD EPYC).", "dielectric-dependent r²SCAN hybrid single point of the defect in the dipole's cell, with a search for lower electronic states, in our DFT code (897 atoms): 86 s on one H100.", "dielectric-dependent r²SCAN hybrid single point of the host alone in the dipole's cell, with a search for lower electronic states, in our DFT code (896 atoms): 83 s on one H100.", "r²SCAN relaxation of the host alone in the perfect supercell, with a search for lower electronic states, in our DFT code (896 atoms): 455 s on 32 vCPUs (AMD EPYC).", "r²SCAN relaxation of the defect in the perfect supercell, with a search for lower electronic states, in our DFT code, 25 runs (897 atoms): 33 to 294 s each on one H100.", "HSE06 single point of the defect in the perfect supercell, with a search for lower electronic states, in our DFT code, 5 runs (897 atoms): 63 to 109 s each on one H100.", "HSE06 single point of the host alone in the perfect supercell, with a search for lower electronic states, in our DFT code (896 atoms): 61 s on one H200.", "dielectric-dependent r²SCAN hybrid single point of the defect in the perfect supercell, with a search for lower electronic states, in our DFT code (897 atoms): 85 s on one H100.", "dielectric-dependent r²SCAN hybrid single point of the host alone in the perfect supercell, with a search for lower electronic states, in our DFT code (896 atoms): 88 s on one H100."]}